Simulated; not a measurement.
{"formula": "ScMg2Au3", "space_group": "P-3m1", "property": "optical response and colour of a metal", "method": {"name": "r²SCAN", "program": "dft", "known_error": "In our tests on 21 metals, its reflectance near 633 nm missed the measured one by 4 percentage points in the median, but by 19 to 28 in copper, TiN and AuAl₂, and in an earlier test by 38 in VN."}, "notes": ["The spectrum is that of independent particles, without local fields or spin–orbit coupling. The free electrons' damping isn't calculated, but taken as 0.1 eV. The transitions between bands are smeared by 0.1 eV, and their lifetimes, which would smooth peaks and dips, are left out.", "A reflectance is a flat surface's at normal incidence, and the colour is that of its mirror reflection in daylight. They and ε are means over polarisations. The film is free-standing and has that mean ε, and the sunlight is AM1.5G. The sphere is far smaller than the wavelength, and a value for a range is a mean over photon energy.", "r²SCAN puts the filled d bands of Au too high, so any transitions from them begin too low, in a true metal by some tenths of an eV.", "The lowest plasmon is taken as the first energy at which ε₁ rises through zero with an ε₂ under 2, or under 5 if that zero is sharp. The strongest peak of energy loss can lie far higher. Over 8 eV ε₁ often grazes zero, so the plasmon can be many eV wide, and another zero could have counted. Its energy hasn't been tested against measurement."], "values": {"unscreened_plasma_energy_of_free_electrons_eV": 5.61, "least_unscreened_plasma_energy_over_polarisations_eV": 5.56, "polarisation_of_plasmon_and_onset": "none, as they are those of the mean ε", "lowest_plasmon_eV": 10.89, "interband_onset_eV": null, "reflectance_percent": {"450 nm": 57, "550 nm": 64, "633 nm": 72, "650 nm": 74}, "permittivity_at_633_nm": {"ε1": -12, "ε2": 9.3}, "interband_ε2": {"0.5 eV": 158, "0.75 eV": 61, "1 eV": 29, "1.25 eV": 18, "1.5 eV": 11, "2 eV": 8.9, "3 eV": 8.0, "5 eV": 4.7}, "plasmonic_quality_−ε1/ε2_at_633_nm": 1.3, "colour_CIELAB": {"L*": 84, "a*": 3, "b*": 7, "C*": 8}, "sunlight_absorbed_by_an_opaque_piece_percent": 24, "daylight_through_a_10_nm_film_percent": 37, "width_of_hyperbolic_range_eV": 0.0, "absorption_of_a_small_sphere_in_water_um2_per_um3": {"400 to 700 nm": 25, "700 to 1350 nm": 2.5}, "mean_interband_ε2_from_800_to_2500_nm": 45}, "structure": {"cell": {"a": 4.687, "c": 11.436}, "sites": [["Sc", "2d", "1/3", "2/3", 0.1652], ["Mg", "1a", 0, 0, 0], ["Mg", "1b", 0, 0, 0.5], ["Mg", "2d", "1/3", "2/3", 0.6622], ["Au", "2c", 0, 0, 0.2504], ["Au", "2d", "1/3", "2/3", 0.4146], ["Au", "2d", "1/3", "2/3", 0.9129]], "relaxed_in": "r²SCAN", "starting_structure": "a calculated one from the Alexandria database"}, "ground_state": {"method": "r²SCAN", "program": "dft", "energy_above_hull_meV_per_atom": 8, "magnetic_order": "none"}, "notes_on_the_results": {"notes": ["The mean ε₁ first rises through zero at 5.06 eV, but with an ε₂ of 4.8 that is too damped to count as a plasmon. With such a loss a zero counts only if its width is under a fifth of its energy, and this one's width is more than that energy. The lowest zero that is sharp, or has little loss, is the plasmon at 10.89 eV.", "The mean ε₂ of the transitions between bands is already over 1 at 0.3 eV, the lowest energy that is looked at, so no onset is given. A clear window, in which it stays under 1 just above the plasmon, is looked for only where the plasmon lies under 5 eV.", "At 633 nm, depending on the polarisation, it reflects 69% across c and 79% along c, a contrast of 10 points.", "The absorption of a small sphere of it in water has no strong, clear peak between 0.5 and 5 eV, but rises to 74 μm² per μm³ by 5 eV. The sphere's plasmon needs ε₁ near −3.5 and a small ε₂.", "From 4.78 eV to 5.42 eV, ε₁ is negative for one polarisation and positive for another. But to count as hyperbolic it has to be larger in size than ε₂ in both, and no such range is 0.05 eV wide. Within that stretch it comes nearest at 4.97 eV, where ε is −0.47 + 4.7i across c and 0.44 + 4.7i along c."]}, "run_times": {"this_property": ["r²SCAN single point with independent-particle optics (12 atoms, 243 k-points, 164 bands, k·p interpolation between the k-points): 2.3 min on 4 vCPUs (AMD EPYC)."]}}